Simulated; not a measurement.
{"formula": "C16H9NO6", "space_group": "Pc", "property": "Bader charges", "method": {"name": "r²SCAN+rVV10, with Bader's analysis of the density", "program": "our DFT code", "known_error": "In our tests on over 100 crystals, our DFT code's and VASP's mean charges of an element differed by 0.01 e in the median, and by about 0.3 e at most, in perchlorates, where our DFT code's match a calculation with all the electrons."}, "notes": ["Sites are numbered by element in the order of the structure's list, and are given only where an element's atoms differ by 0.05 e or more.", "A Bader charge is not an oxidation state: in a salt it's usually smaller, and in an alloy it also counts how the atoms share the space.", "Our own script averages the atoms' charges, and gives any maximum of the density on a bond between two like atoms of a non-metal or metalloid to those atoms."], "caution": "The crystal's structure or ground state is in some doubt; see the notes after the results.", "values": {"mean_charges_e": {"C": 0.25, "H": 0.16, "O": -0.96, "N": 0.36}, "charges_of_unlike_sites_e": {"C1": 0.0, "C2": 0.02, "C3": -0.03, "C4": 1.54, "C5": 0.0, "C6": -0.04, "C7": -0.02, "C8": -0.03, "C9": 0.0, "C10": 0.03, "C11": 0.69, "C12": 1.5, "C13": -0.02, "C14": 0.04, "C15": 0.23, "C16": 0.0, "H1": 0.12, "H2": 0.11, "H3": 0.11, "H4": 0.09, "H5": 0.1, "H6": 0.66, "H7": 0.06, "H8": 0.14, "H9": 0.08, "O1": -0.49, "O2": -1.21, "O3": -1.18, "O4": -1.21, "O5": -0.49, "O6": -1.15}, "mean_basin_volumes_Å3": {"C": 9.7, "H": 5.6, "O": 16.1, "N": 6.8}}, "structure": {"cell": {"a": 5.588, "b": 7.27, "c": 15.411, "beta": 92.25}, "sites": [["C", "2a", 0, 0.0023, 0], ["C", "2a", 0.013, 0.501, 0.1702], ["C", "2a", 0.0551, 0.0055, 0.5897], ["C", "2a", 0.0904, 0.1157, 0.3529], ["C", "2a", 0.1466, 0.1011, 0.4456], ["C", "2a", 0.2559, 0.0985, 0.622], ["C", "2a", 0.3464, 0.198, 0.479], ["C", "2a", 0.4048, 0.1937, 0.5668], ["C", "2a", 0.5735, 0.3193, 0.152], ["C", "2a", 0.6416, 0.3957, 0.2314], ["C", "2a", 0.6623, 0.2358, 1.0005], ["C", "2a", 0.7338, 0.0689, 0.8701], ["C", "2a", 0.7296, 0.3253, 0.0835], ["C", "2a", 0.7988, 0.1028, 0.9601], ["C", "2a", 0.8616, 0.4831, 0.2389], ["C", "2a", 0.9477, 0.4192, 0.0919], ["H", "2a", 0.0653, 0.4251, 0.0377], ["H", "2a", 0.1822, 0.4291, 0.6799], ["H", "2a", 0.296, 0.0977, 0.6915], ["H", "2a", 0.4528, 0.2764, 0.4347], ["H", "2a", 0.4039, 0.2481, 0.1445], ["H", "2a", 0.4393, 0.2451, 0.906], ["H", "2a", 0.5618, 0.2659, 0.5928], ["H", "2a", 0.5278, 0.3846, 0.2862], ["H", "2a", 0.9419, 0.0609, 0.1356], ["O", "2a", 0.1075, 0.3367, 0.8268], ["O", "2a", 0.2066, 0.1949, 0.3002], ["O", "2a", 0.4615, 0.3007, 0.9659], ["O", "2a", 0.5581, 0.1344, 0.8306], ["O", "2a", 0.8553, 0.4828, 0.3881], ["O", "2a", 0.8782, 0.0375, 0.3216], ["N", "2a", 0.9464, 0.4517, 0.8237]], "relaxed_in": "r²SCAN+rVV10", "starting_structure": "a measured one from the Crystallography Open Database"}, "ground_state": {"method": "r²SCAN+rVV10", "program": "our DFT code", "energy_above_hull_meV_per_atom": 335, "magnetic_order": "none"}, "notes_on_the_results": {"notes": ["The remaining notes are on the crystal's structure and ground state.", "Its volume ends 6% smaller than in the measured structure from which it began. The calculation leaves out thermal and zero-point expansion.", "In our tests on crystals of molecules, so narrow a gap in r²SCAN+rVV10 was typically 25 to 40% narrower than HSE06's, which may itself be too narrow."]}, "run_times": {"this_property": ["Our DFT code, r²SCAN+rVV10 single point with Bader charges (64 atoms, 64 k-points): 56 s on 16 vCPUs (Intel Xeon)."]}}